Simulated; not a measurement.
{"material": "amorphous Hf₀.₆La₀.₄O₁.₈ on monolayer WSe₂", "family": "amorphous insulators on monolayer channels", "design": {"channel": "WSe2", "host": "Hf", "guest": "La", "share": 0.4, "nitrogen": 0}, "what": "one periodic stack of amorphous Hf₀.₆La₀.₄O₁.₈ and monolayer WSe₂, with two interfaces", "formula": "Hf24La16W12H8O76Se24", "method": "A stack is periodic, with one perfect trigonal prismatic sheet of 12 formula units between the two faces of a film of the insulator. The film was melted and quenched alone by the learned potential PET-MAD, with every mass set to 25 u, and four hydrogens on each face, which extra anions balance (two H₂O in an oxide). Restraints kept it within 21 Å, the anions apart, and each hydrogen on an anion near its face. That potential, with D3's dispersion, laid the sheet on the film and set the stack's height. Then r²SCAN+rVV10 relaxed its atoms for up to about eight steps at Γ, and r²SCAN at one other k-point lined up the sheet and the film's middle by the potentials at their atoms. The insulator's edges are medians over 6 cells of the glass alone, which PET-MAD quenched and r²SCAN relaxed. They are from PBE0 with 1/ε∞ of exact exchange, in one snapshot of PET-MAD's zero-point and 300 K vibrations. The sheet is cut from the 2H crystal, as r²SCAN+rVV10 relaxes that. Its edges are the free sheet's in HSE06, each moved as spin–orbit coupling moves r²SCAN's. The code is our DFT code, but for the crystal, the spin–orbit shifts and the glass's ε∞, which are VASP's.", "check_against_measurements": {"summary": "This method failed its check, against 20 barriers for holes by photoemission on MoS₂ and WS₂ of one or more layers. A change of insulator was 1.31 eV off (root mean square), where 0.5 was allowed and predicting no change gives 1.28. The values were 1.0 eV off, and the worst, one each of TiO₂ and ZnO, 2.5 eV. Three changes of channel on silica were 0.95 eV off, against 0.57. Six conduction edges by internal photoemission were from 0.4 eV too low to 1.4 eV too high. These figures are from before hydrogen was tethered to the anions in the melt. The channel's gap, which the barrier for electrons subtracts, is unchecked, as are the density, the permittivity and the bonds.", "properties": {}}, "caveats": ["The barriers rest on the dipoles of the film's faces, which the potential and the assumed amount of hydrogen set, and the standard errors leave that out. The potential feels no long-range field, and nothing keeps a film unpolarised. So a stack's barriers are for the film's middle, between faces whose own can differ by 2 eV. An insulator that is grown on a sheet may meet it quite differently, and its screening of the sheet's gap isn't included.", "A stack has a gap if r²SCAN gives it over 0.3 eV at its one k-point. The others are averaged in, and the mean is unsound if they are the majority.", "By our own rule, a cell is partly crystallised if its cations' strongest Bragg peak is over half a perfect crystal's. Glassy ones have 0.15 to 0.4 of it, and some lie between.", "The hybrid's gaps of these glasses can miss those of real films by about 2 eV either way. Silica's is 9.9 eV against a measured 8.9 (Afanas'ev and Stesmans, 2000).", "The quick quench leaves defects in some films, such as molecules of water, or silicon with under four anions."], "this_stack": {"electron_barrier_ev": 2.63, "hole_barrier_ev": 1.442, "r2scan_gap_at_one_k_point_ev": 2.137}, "mean_of_all_stacks": {"electron_barrier_ev": 2.407, "hole_barrier_ev": 1.665, "percent_with_a_gap": 100.0}, "partly_crystallised": false, "strongest_bragg_peak_of_the_cations": 0.438, "closest_pair_across_without_hydrogen": {"atoms": "Se–O", "angstrom": 2.92}, "hydrogens_on_no_anion": 0, "quench_ps": 15.0, "structure_from_learned_potential": {"lattice_angstrom": [[11.424, 0.0, 0.0], [-5.712, 9.894, 0.0], [0.0, 0.0, 22.827]], "sites_fractional": [["W", 0.164, 0.6621, 0.075], ["Se", 0.83, 0.3274, 0.0018], ["Se", 0.8316, 0.328, 0.1454], ["W", 0.3309, 0.9948, 0.075], ["Se", 0.9976, 0.6619, 0.0019], ["Se", 0.9963, 0.6604, 0.1477], ["W", 0.1614, 0.1605, 0.0749], ["Se", 0.8296, 0.8277, 0.0021], ["Se", 0.8308, 0.8291, 0.1474], ["W", 0.3295, 0.4945, 0.0747], ["Se", 0.9963, 0.1605, 0.0011], ["Se", 0.9962, 0.1619, 0.1475], ["W", 0.4972, 0.8277, 0.0751], ["Se", 0.1636, 0.4957, 0.0018], ["Se", 0.1632, 0.4948, 0.1473], ["W", 0.4952, 0.3259, 0.0753], ["Se", 0.1632, 0.9941, 0.0023], ["Se", 0.1628, 0.9939, 0.1471], ["W", 0.6634, 0.6616, 0.0749], ["Se", 0.3286, 0.3263, 0.0031], ["Se", 0.3285, 0.3274, 0.1477], ["W", 0.8302, 0.9953, 0.0747], ["Se", 0.4971, 0.6612, 0.0019], ["Se", 0.496, 0.6596, 0.1471], ["W", 0.6622, 0.1597, 0.0744], ["Se", 0.3312, 0.8284, 0.0021], ["Se", 0.331, 0.8283, 0.1479], ["W", 0.8312, 0.4954, 0.0741], ["Se", 0.4965, 0.1608, 0.0017], ["Se", 0.4968, 0.1607, 0.1477], ["W", 0.9963, 0.8273, 0.0748], ["Se", 0.6616, 0.4942, 0.0032], ["Se", 0.6637, 0.4928, 0.1465], ["W", 0.9981, 0.3276, 0.074], ["Se", 0.663, 0.9935, 0.0019], ["Se", 0.6634, 0.9945, 0.1478], ["O", 0.5612, 0.5861, 0.569], ["La", 0.6379, 0.3102, 0.8093], ["O", 0.5069, 0.1211, 0.4923], ["La", 0.3903, 0.5281, 0.3025], ["O", 0.8759, 0.5787, 0.3165], ["Hf", 0.1796, 0.7232, 0.7317], ["O", 0.7404, 0.0874, 0.7974], ["O", 0.1172, 0.1331, 0.2833], ["O", 0.1412, 0.0896, 0.4546], ["O", 0.378, 0.4871, 0.4712], ["Hf", 0.6683, 0.4852, 0.3186], ["O", 0.6584, 0.8379, 0.407], ["O", 0.7013, 0.3215, 0.2696], ["O", 0.5506, 0.6612, 0.7079], ["O", 0.6828, 0.6507, 0.2672], ["O", 0.1718, 0.139, 0.6837], ["La", 0.6924, 0.8465, 0.7805], ["La", 0.0683, 0.9609, 0.7692], ["La", 0.1028, 0.7872, 0.5867], ["O", 0.6626, 0.5199, 0.7737], ["O", 0.0692, 0.6254, 0.3984], ["O", 0.4284, 0.2837, 0.7581], ["O", 0.7126, 0.5682, 0.6648], ["Hf", 0.1187, 0.1264, 0.5988], ["O", 0.7963, 0.2562, 0.6359], ["O", 0.998, 0.1852, 0.4061], ["Hf", 0.281, 0.0319, 0.482], ["La", 0.4011, 0.1186, 0.6733], ["Hf", 0.6868, 0.1688, 0.5629], ["La", 0.7424, 0.8006, 0.6272], ["La", 0.0936, 0.8458, 0.3616], ["Hf", 0.5947, 0.3107, 0.4579], ["O", 0.2976, 0.982, 0.282], ["O", 0.5925, 0.1668, 0.7292], ["La", 0.8896, 0.6271, 0.4711], ["O", 0.0517, 0.5945, 0.5318], ["Hf", 0.8539, 0.6119, 0.732], ["O", 0.1717, 0.7156, 0.2851], ["O", 0.5249, 0.7729, 0.6166], ["O", 0.2671, 0.561, 0.5766], ["O", 0.2946, 0.447, 0.8732], ["O", 0.771, 0.4815, 0.887], ["O", 0.4799, 0.3883, 0.2832], ["O", 0.1666, 0.5109, 0.6988], ["O", 0.3455, 0.4452, 0.6559], ["Hf", 0.9361, 0.1736, 0.8185], ["La", 0.9836, 0.5203, 0.8574], ["Hf", 0.723, 0.1874, 0.3264], ["Hf", 0.9115, 0.3058, 0.4442], ["O", 0.0212, 0.722, 0.785], ["O", 0.1456, 0.4446, 0.2947], ["O", 0.377, 0.741, 0.7422], ["O", 0.6022, 0.3033, 0.3672], ["O", 0.4724, 0.7458, 0.4939], ["O", 0.1959, 0.6457, 0.8187], ["Hf", 0.4558, 0.869, 0.5714], ["O", 0.9216, 0.3426, 0.3483], ["O", 0.3448, 0.4556, 0.7662], ["O", 0.3106, 0.8634, 0.5161], ["Hf", 0.0435, 0.2486, 0.3234], ["O", 0.8758, 0.2452, 0.526], ["O", 0.8637, 0.8023, 0.7232], ["La", 0.2369, 0.6332, 0.4692], ["Hf", 0.372, 0.6444, 0.6673], ["Hf", 0.6655, 0.4873, 0.5817], ["O", 0.7324, 0.1449, 0.4111], ["O", 0.0125, 0.638, 0.6748], ["O", 0.766, 0.7558, 0.4914], ["Hf", 0.2161, 0.2924, 0.4471], ["Hf", 0.5216, 0.471, 0.7079], ["La", 0.5272, 0.9448, 0.4335], ["O", 0.5057, 0.3476, 0.6357], ["O", 0.1146, 0.4019, 0.4594], ["O", 0.7307, 0.9674, 0.6887], ["O", 0.2324, 0.2727, 0.5392], ["Hf", 0.7499, 0.142, 0.7092], ["O", 0.2488, 0.3213, 0.3595], ["O", 0.9593, 0.3148, 0.8724], ["O", 0.6399, 0.9877, 0.5296], ["O", 0.8073, 0.4035, 0.4441], ["O", 0.9466, 0.9719, 0.5764], ["O", 0.4773, 0.7497, 0.2714], ["O", 0.2359, 0.0394, 0.5751], ["O", 0.5235, 0.0449, 0.615], ["Hf", 0.0319, 0.5438, 0.3214], ["O", 0.1325, 0.2199, 0.7899], ["O", 0.8511, 0.4461, 0.7713], ["O", 0.6797, 0.336, 0.5456], ["O", 0.5222, 0.7345, 0.8467], ["O", 0.2875, 0.7685, 0.6385], ["La", 0.3625, 0.1905, 0.3371], ["Hf", 0.3751, 0.8339, 0.3004], ["O", 0.914, 0.8764, 0.3667], ["O", 0.4769, 0.328, 0.8789], ["La", 0.7326, 0.8613, 0.3155], ["O", 0.9549, 0.2481, 0.7349], ["O", 0.3889, 0.2453, 0.4433], ["Hf", 0.1574, 0.3241, 0.708], ["O", 0.6005, 0.5779, 0.375], ["O", 0.9053, 0.9839, 0.8257], ["Hf", 0.5824, 0.6565, 0.4592], ["O", 0.5509, 0.0094, 0.3229], ["O", 0.8552, 0.6424, 0.5711], ["O", 0.3109, 0.9864, 0.3991], ["O", 0.0754, 0.2733, 0.6274], ["O", 0.842, 0.115, 0.2948], ["O", 0.0814, 0.8489, 0.4726], ["O", 0.233, 0.9153, 0.7226], ["O", 0.2361, 0.0979, 0.849], ["La", 0.9031, 0.9666, 0.4625], ["Hf", 0.3615, 0.4633, 0.5631], ["La", 0.0146, 0.4391, 0.6074], ["O", 0.3582, 0.7507, 0.3761], ["Hf", 0.3219, 0.3012, 0.8249], ["O", 0.6315, 0.4924, 0.4851], ["Hf", 0.3532, 0.6162, 0.8123], ["H", 0.081, 0.0847, 0.2472], ["H", 0.2576, 0.968, 0.2435], ["H", 0.698, 0.6484, 0.2259], ["H", 0.7392, 0.3383, 0.2307], ["H", 0.2839, 0.0741, 0.8768], ["H", 0.7432, 0.5467, 0.8788], ["H", 0.2842, 0.448, 0.915], ["H", 0.5233, 0.3871, 0.9113]]}, "structure_after_r2scan": {"lattice_angstrom": [[11.424, 0.0, 0.0], [-5.712, 9.894, 0.0], [0.0, 0.0, 22.827]], "sites_fractional": [["W", 0.1534, 0.6469, 0.073], ["Se", 0.8187, 0.3123, 0.999], ["Se", 0.8219, 0.3123, 0.1441], ["W", 0.3202, 0.9795, 0.073], ["Se", 0.9866, 0.6459, 0.9995], ["Se", 0.986, 0.6457, 0.1462], ["W", 0.1513, 0.1453, 0.0728], ["Se", 0.8191, 0.8123, 0.9993], ["Se", 0.8217, 0.8159, 0.1452], ["W", 0.3197, 0.4794, 0.0727], ["Se", 0.9866, 0.1462, 0.9981], ["Se", 0.9855, 0.1468, 0.1454], ["W", 0.4866, 0.8121, 0.0729], ["Se", 0.1532, 0.4809, 0.9992], ["Se", 0.1527, 0.4794, 0.1457], ["W", 0.4851, 0.3115, 0.0739], ["Se", 0.1531, 0.9791, 0.9996], ["Se", 0.1521, 0.9786, 0.1457], ["W", 0.6525, 0.6462, 0.0733], ["Se", 0.3188, 0.3109, 0.0006], ["Se", 0.3178, 0.3119, 0.1466], ["W", 0.8198, 0.9808, 0.0719], ["Se", 0.4871, 0.6462, 0.9994], ["Se", 0.4854, 0.6449, 0.1459], ["W", 0.6521, 0.145, 0.0726], ["Se", 0.3204, 0.8131, 0.9996], ["Se", 0.3205, 0.813, 0.1462], ["W", 0.8197, 0.4796, 0.0724], ["Se", 0.486, 0.1463, 0.9997], ["Se", 0.4865, 0.1453, 0.1467], ["W", 0.9864, 0.8122, 0.0725], ["Se", 0.6511, 0.4792, 0.0013], ["Se", 0.6533, 0.4785, 0.1463], ["W", 0.9873, 0.3127, 0.0715], ["Se", 0.652, 0.9788, 0.9989], ["Se", 0.653, 0.9789, 0.1461], ["O", 0.5569, 0.586, 0.5674], ["La", 0.6398, 0.3117, 0.8087], ["O", 0.5164, 0.1293, 0.4941], ["La", 0.3955, 0.5472, 0.3127], ["O", 0.8716, 0.5719, 0.3119], ["Hf", 0.1813, 0.7247, 0.7322], ["O", 0.743, 0.0937, 0.7978], ["O", 0.1144, 0.1334, 0.2856], ["O", 0.158, 0.0911, 0.4365], ["O", 0.3777, 0.4878, 0.4726], ["Hf", 0.6666, 0.4901, 0.3202], ["O", 0.663, 0.8417, 0.4104], ["O", 0.6909, 0.3139, 0.2685], ["O", 0.5536, 0.664, 0.7086], ["O", 0.6799, 0.6605, 0.2697], ["O", 0.1764, 0.1426, 0.6865], ["La", 0.6951, 0.8515, 0.7802], ["La", 0.0713, 0.9633, 0.7702], ["La", 0.108, 0.7968, 0.5874], ["O", 0.6659, 0.5241, 0.7747], ["O", 0.0708, 0.6411, 0.3997], ["O", 0.4325, 0.2877, 0.758], ["O", 0.713, 0.566, 0.6654], ["Hf", 0.1224, 0.1302, 0.6023], ["O", 0.8012, 0.2606, 0.6363], ["O", 0.9967, 0.1844, 0.4073], ["Hf", 0.2918, 0.0414, 0.4828], ["La", 0.4035, 0.1219, 0.6736], ["Hf", 0.6916, 0.1741, 0.5631], ["La", 0.7455, 0.8027, 0.6256], ["La", 0.1063, 0.8613, 0.3643], ["Hf", 0.6015, 0.3176, 0.4582], ["O", 0.3121, 0.9948, 0.2818], ["O", 0.5964, 0.1728, 0.7287], ["La", 0.8936, 0.6342, 0.4729], ["O", 0.0545, 0.601, 0.5329], ["Hf", 0.8558, 0.616, 0.7322], ["O", 0.1695, 0.7289, 0.2882], ["O", 0.5286, 0.7768, 0.6171], ["O", 0.2687, 0.5584, 0.5763], ["O", 0.3033, 0.4521, 0.8741], ["O", 0.7737, 0.4894, 0.8877], ["O", 0.4801, 0.3979, 0.2851], ["O", 0.17, 0.516, 0.7], ["O", 0.3476, 0.4485, 0.657], ["Hf", 0.9387, 0.1776, 0.8192], ["La", 0.9856, 0.5237, 0.8566], ["Hf", 0.7256, 0.1896, 0.3254], ["Hf", 0.9127, 0.3086, 0.444], ["O", 0.0243, 0.7243, 0.7856], ["O", 0.1476, 0.4539, 0.2956], ["O", 0.3796, 0.7434, 0.7424], ["O", 0.6011, 0.309, 0.3677], ["O", 0.4736, 0.7508, 0.4957], ["O", 0.1996, 0.6489, 0.8201], ["Hf", 0.4604, 0.8744, 0.5723], ["O", 0.9232, 0.3468, 0.3481], ["O", 0.3482, 0.459, 0.7667], ["O", 0.3165, 0.8718, 0.5167], ["Hf", 0.0473, 0.2577, 0.3247], ["O", 0.8813, 0.2521, 0.526], ["O", 0.8665, 0.8052, 0.7232], ["La", 0.2393, 0.6373, 0.471], ["Hf", 0.376, 0.6483, 0.6671], ["Hf", 0.6669, 0.4911, 0.5812], ["O", 0.7324, 0.1516, 0.4108], ["O", 0.0147, 0.6405, 0.6753], ["O", 0.7663, 0.7656, 0.4981], ["Hf", 0.2187, 0.2955, 0.4457], ["Hf", 0.524, 0.4739, 0.708], ["La", 0.5315, 0.9487, 0.4342], ["O", 0.5017, 0.3519, 0.6327], ["O", 0.1183, 0.4099, 0.4515], ["O", 0.7344, 0.9724, 0.6886], ["O", 0.2187, 0.266, 0.536], ["Hf", 0.7543, 0.1467, 0.7095], ["O", 0.2509, 0.3291, 0.3589], ["O", 0.9629, 0.3174, 0.8743], ["O", 0.6453, 0.9926, 0.5308], ["O", 0.8129, 0.4111, 0.4428], ["O", 0.9551, 0.9733, 0.5796], ["O", 0.4551, 0.7456, 0.2611], ["O", 0.2453, 0.0517, 0.5755], ["O", 0.5291, 0.051, 0.6157], ["Hf", 0.0337, 0.5522, 0.3233], ["O", 0.1355, 0.2251, 0.7917], ["O", 0.8543, 0.4489, 0.7716], ["O", 0.6906, 0.3457, 0.546], ["O", 0.5245, 0.7394, 0.8476], ["O", 0.2908, 0.7707, 0.6375], ["La", 0.3632, 0.1985, 0.3384], ["Hf", 0.3761, 0.837, 0.3016], ["O", 0.9129, 0.8687, 0.3718], ["O", 0.4768, 0.3239, 0.8803], ["La", 0.7431, 0.8717, 0.3208], ["O", 0.9586, 0.2529, 0.7355], ["O", 0.3966, 0.2536, 0.4471], ["Hf", 0.1606, 0.3291, 0.7098], ["O", 0.604, 0.5832, 0.3785], ["O", 0.9078, 0.988, 0.8264], ["Hf", 0.5851, 0.6615, 0.4641], ["O", 0.5612, 0.0038, 0.3233], ["O", 0.8567, 0.6492, 0.5735], ["O", 0.3268, 0.9858, 0.4018], ["O", 0.082, 0.2787, 0.6288], ["O", 0.8477, 0.1214, 0.2941], ["O", 0.0848, 0.8623, 0.479], ["O", 0.233, 0.9164, 0.7206], ["O", 0.2388, 0.1009, 0.8496], ["La", 0.9176, 0.9703, 0.4657], ["Hf", 0.3578, 0.4559, 0.5643], ["La", 0.0171, 0.4454, 0.6094], ["O", 0.3653, 0.7352, 0.3725], ["Hf", 0.3255, 0.3047, 0.8251], ["O", 0.6388, 0.4997, 0.4859], ["Hf", 0.357, 0.6203, 0.8127], ["H", 0.0736, 0.0828, 0.2505], ["H", 0.2647, 0.9745, 0.2448], ["H", 0.6799, 0.6531, 0.2277], ["H", 0.7389, 0.3403, 0.2318], ["H", 0.291, 0.0807, 0.8765], ["H", 0.7427, 0.5507, 0.8762], ["H", 0.3035, 0.4584, 0.916], ["H", 0.5332, 0.3936, 0.9077]]}, "definitions": "The barrier for holes is the channel's valence edge less the insulator's, and that for electrons is the insulator's conduction edge less the channel's. By our own rule, the glass's valence edge passes over one filled level for every 20 anions, which in oxides usually puts it 0.2 to 0.7 eV under the highest, and with nitrogen can put it further. Its conduction edge passes over up to as many empty levels that are spread over fewer than ten atoms.", "run_times": ["r²SCAN and HSE06 on the channel in our DFT code, 2 runs (3 to 12 atoms): 24 to 45 s each on 16 vCPUs (AMD EPYC, Intel Xeon).", "melt, quench and vibrations of the glass with PET-MAD, 6 runs (98 atoms): 1,473 to 1,861 s each on 4 vCPUs (AMD EPYC).", "r²SCAN relaxation of the glass in our DFT code, 6 runs (98 atoms): 194 to 507 s each on 16 vCPUs (AMD EPYC, Intel Xeon).", "levels of the glass in our DFT code, once with HSE06 and twice with dielectric-dependent PBE0, 6 runs (98 atoms): 481 to 1,260 s each on 16 vCPUs (AMD EPYC, Intel Xeon).", "melt and quench of the film with PET-MAD, 16 runs (124 atoms): 1,356 to 2,573 s each on 4 vCPUs (AMD EPYC).", "relaxation of the sheet on the film with PET-MAD and D3, 16 runs (160 atoms): 383 to 1,130 s each on 4 vCPUs (AMD EPYC).", "r²SCAN+rVV10 relaxation of the stack in our DFT code, 16 runs (160 atoms): 116 to 248 s each on 16 vCPUs (AMD EPYC, Intel Xeon)."]}